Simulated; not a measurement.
{"formula": "Hf2Ni2InSb", "space_group": "I-42d", "property": "electric field gradients and quadrupole couplings", "method": {"name": "r²SCAN", "program": "our DFT code", "known_error": "In our tests on 74 crystals, 83 quadrupole couplings of various elements lay typically 10% from the measured ones, and within 25% four times in five, though small ones can be far off."}, "notes": ["The gradients are for atoms at rest. Vzz is the tensor's principal value of largest size. A coupling is the size of eQVzz/h, for the isotope's tabulated quadrupole moment Q (Stone, IAEA, INDC(NDS)-0833, 2021).", "Spin–orbit coupling is left out, which can move the gradients at and beside Hf, In and Sb. In our tests it moved some heavy elements' by next to nothing, and Bi's in Bi₂Se₃ by over half.", "The gradient at Ni is less sure than the known error says. In our repeats of gradients over 0.3 × 10²¹ V/m² that passed our other checks, our DFT code's and VASP's sizes differed by over a quarter at 17 of 48 sites of Ni and 12 of 44 of Ir, against 4% of all others.", "The remaining notes are on the crystal's structure and ground state.", "In an intermetallic compound, boride, carbide or silicide of a transition metal, the gap in r²SCAN can be too wide as well as too narrow."], "caution": "Some of these results are doubtful; see the notes after them.", "values": {"sites": {"Hf": {"Vzz_1e21_V_per_m2": -5.78, "asymmetry": 0.99, "isotope": "177Hf", "quadrupole_coupling_size_MHz": 471, "highest_NQR_line_MHz": 90.2}, "Ni": {"Vzz_1e21_V_per_m2": 2.42, "asymmetry": 0.97, "isotope": "61Ni", "quadrupole_coupling_size_MHz": 9.49, "highest_NQR_line_MHz": 5.44}, "In": {"Vzz_1e21_V_per_m2": -1.16, "asymmetry": 0.0, "isotope": "115In", "quadrupole_coupling_size_MHz": 21.7, "highest_NQR_line_MHz": 3.62}, "Sb": {"Vzz_1e21_V_per_m2": 2.46, "asymmetry": 0.0, "Vzz_axis": "along c", "isotope": "121Sb", "quadrupole_coupling_size_MHz": 32.3, "highest_NQR_line_MHz": 9.68}}}, "structure": {"cell": {"a": 6.07, "c": 12.166}, "sites": [["Hf", "8c", 0, 0, 0.2454], ["Ni", "8d", 0.2603, 0.25, 0.125], ["In", "4a", 0, 0, 0], ["Sb", "4b", 0, 0, 0.5]], "relaxed_in": "r²SCAN", "starting_structure": "a calculated one from the Open Quantum Materials Database"}, "ground_state": {"method": "r²SCAN", "program": "our DFT code", "energy_above_hull_meV_per_atom": 0, "magnetic_order": "none"}, "notes_on_the_results": {"notes": ["By Löwdin's projections, Sb's p orbital along the axis of Vzz holds 1.24 electrons, and the two across it 1.25 each on average. These counts move charge from anions to cations, so they compare only between sites with like neighbours, and to about 0.03 electron. In our tests an imbalance of under 0.2 electron followed the gradient poorly.", "Where the asymmetry is near 1, Vzz's sign and axis say little."]}, "run_times": {"this_property": ["Our DFT code, r²SCAN single point with electric field gradients (12 atoms, 200 k-points): 30 s on 4 vCPUs (AMD EPYC).", "Our DFT code, r²SCAN single point (12 atoms, 200 k-points): 41 s on 4 vCPUs (AMD EPYC).", "Together these used 4.7 vCPU-minutes."]}}